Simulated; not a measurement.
{"formula": "HfZnGaAl", "space_group": "Pmmm", "property": "plasma frequency and Fermi velocity", "method": {"name": "r²SCAN", "program": "The DFT code and BoltzTraP2 26.3.1", "known_error": "In our tests on 28 metals, its plasma frequencies missed the measured ones by 13% in the median and were mostly too high, most of all in the magnets Fe and FeSn, at 1.7 and 2.6 times the measured."}, "notes": ["BoltzTraP2 interpolated the bands from 510 irreducible k-points. The sums over the Fermi surface are at 300 K, without spin–orbit coupling. The plasma frequency is Drude's, unscreened. All electrons are taken to have one mean free path λ, which isn't calculated. Correlations that make electrons heavier are left out."], "structure": {"cell": {"a": 3.989, "b": 4.009, "c": 4.05}, "sites": [["Hf", "1a", 0, 0, 0], ["Zn", "1g", 0, 0.5, 0.5], ["Ga", "1f", 0.5, 0.5, 0], ["Al", "1d", 0.5, 0, 0.5]], "relaxed_in": "r²SCAN", "starting_structure": "a calculated one from the Alexandria database"}, "values": {"plasma_frequency_eV": 6.02, "rms_fermi_velocity_1e5_m_per_s": 10.0, "resistivity_times_mean_free_path_1e-16_ohm_m2": 14.4, "lowest_plasma_frequency_eV": 5.92, "highest_plasma_frequency_eV": 6.2, "resistivity_times_mean_free_path_along_best_axis_1e-16_ohm_m2": 13.9, "resistivity_times_mean_free_path_along_worst_axis_1e-16_ohm_m2": 14.8}, "ground_state": {"method": "r²SCAN", "program": "dft", "energy_above_hull_meV_per_atom": 2, "magnetic_order": "none"}, "notes_on_the_results": {"notes": ["The plasma frequency is 6.20 eV along a, 5.95 along c and 5.92 along b, with a root mean square of 6.02. On their own k-mesh, these sums have 0.22 states per eV and atom at the Fermi level.", "The resistivity times λ is 13.9 × 10⁻¹⁶ Ω m² along a, 14.4 along c and 14.8 along b, with a harmonic mean of 14.4."]}, "run_times": {"this_property": ["r²SCAN single point with band energies, 3 runs (4 atoms, 686 k-points): from 13 s (bands at 189 k-points) to 17 s (bands at 510 k-points) on 4 vCPUs (AMD EPYC), summing to 45 s.", "BoltzTraP2, band interpolation and Boltzmann transport, 2 runs (4 atoms, 2 bands): 6 s (189 irreducible k-points) and 6 s (510 irreducible k-points) on 4 vCPUs (AMD EPYC).", "Together these used 3.8 vCPU-minutes."]}}